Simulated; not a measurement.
{"material": "Hf(0001) on HfC(001) (rock salt structure)", "family": "metal films on conducting carbides and nitrides", "design": {"metal": "Hf(0001)", "substrate": "HfC(001)"}, "interface": "Hf(0001) on HfC(001) (rock salt structure)", "metal_structure": "hcp", "model": "A clean film on a clean face, at 0 K. It is strained to a common cell with at least six of its atoms to a layer, and never to a smaller one or a multiple of that, even where the two lattices match, so it usually meets the face at many different sites. The work of adhesion is the work to part them, or twice the metal's surface energy if that is less. The contact angle follows from it by the Young–Dupré equation.", "method": "r²SCAN+rVV10 with PAW at 450 eV, in the DFT code. The learned potential PET-MAD searched for the face's reconstruction and the film's placing, and DFT relaxed the lowest that it found, with the ceramic's lower half held and the film's outer layers rigid. There is no dipole correction. Each material's crystal and surface energy, and an insulator's band edges, were calculated once beforehand, and aren't among this design's timed runs.", "check_against_measurements": {"summary": "The work of adhesion was compared with published wetting, mostly read at second hand (Samsonov 1980, Xiao 1996, Nicholas 1998, Frage 2002, and others). Nearly all is of liquid drops, whose works were divided by 0.78, the median ratio of the liquids' measured tensions to the calculated surface energies. Only six pairs on these crystals were scored, too few for a verdict. Changes between Ag, Cu, Co and Ni on TiN were 0.89 J/m² off, against 1.68 for predicting none. The one change of substrate was 2.7 J/m² off, against a single doubtful angle for Co on ZrN, so the least change is supported only for a change of metal. On TiN and TiC, Ag, Cu, Co and Sn came out 0.5 to 1.2 J/m² too high. Pairs that reacted in the laboratory or were disputed were left out, though some are allowed here, such as Co on TiC. The angle was not scored, and the height is unchecked. Those six are all on the rock salt structure. Two that were found later, Cu on Mo₂C and Ag on Ti₂SnC, were missed by 0.1 and 0.2 J/m². The second was calculated to wet fully, so its value is just twice silver's surface energy. The other structures are unchecked, as are films of Sb, Bi and compounds.", "properties": {"work of adhesion": {"bar": "missed, with an error in a change of 1.30 J/m² where at most 0.45 was allowed, on 4 independent changes where 8 were needed", "least_change_taken_as_resolved": "1.5 J/m²"}}}, "work_of_adhesion_J_per_m2": 3.15, "work_to_part_J_per_m2": 3.15, "work_to_part_before_sides_relax_J_per_m2": 4.1, "work_to_part_by_PET_MAD_J_per_m2": 2.85, "given_back_as_sides_relax_J_per_m2": {"film": 0.41, "ceramic": 0.54}, "contact_angle_degrees": 63, "metal_surface_energy_J_per_m2": 2.17, "ceramic_surface_energy_mean_of_both_faces_J_per_m2": 2.18, "first_layer_above_highest_ceramic_atom_angstrom": 1.69, "first_layer_to_nearest_ceramic_atom": {"Hf–C": {"least_angstrom": 2.28, "mean_angstrom": 2.43, "film_atoms": 12, "film_atoms_near_the_least": 12, "near_means_within_angstrom": 0.35}, "Hf–Hf": {"least_angstrom": 2.82, "mean_angstrom": 3.0, "film_atoms": 12, "film_atoms_near_the_least": 11, "near_means_within_angstrom": 0.35}}, "in_the_top_angstrom_of_a_cell_of_the_bare_face": "1 C and 1 Hf", "area_angstrom2": 107.2, "film_principal_strains": [0.0626, -0.0436], "angle_as_laid_between_film_shortest_in_plane_bond_and_face_shortest_repeat_degrees": 14.0, "k_mesh": [3, 2, 1], "structure_relaxed_by_PET_MAD": {"cell_angstrom": [[-6.548, 6.548, 0.0], [-9.822, -6.548, 0.0], [0.0, 0.0, 27.933]], "elements": ["C", "C", "C", "C", "C", "C", "C", "C", "C", "C", "Hf", "Hf", "Hf", "Hf", "Hf", "Hf", "Hf", "Hf", "Hf", "Hf", "C", "C", "C", "C", "C", "C", "C", "C", "C", "C", "Hf", "Hf", "Hf", "Hf", "Hf", "Hf", "Hf", "Hf", "Hf", "Hf", "C", "C", "C", "C", "C", "C", "C", "C", "C", "C", "Hf", "Hf", "Hf", "Hf", "Hf", "Hf", "Hf", "Hf", "Hf", "Hf", "C", "C", "C", "C", "C", "C", "C", "C", "C", "C", "Hf", "Hf", "Hf", "Hf", "Hf", "Hf", "Hf", "Hf", "Hf", "Hf", "Hf", "Hf", "Hf", "Hf", "Hf", "Hf", "Hf", "Hf", "Hf", "Hf", "Hf", "Hf", "Hf", "Hf", "Hf", "Hf", "Hf", "Hf", "Hf", "Hf", "Hf", "Hf", "Hf", "Hf", "Hf", "Hf", "Hf", "Hf", "Hf", "Hf", "Hf", "Hf", "Hf", "Hf", "Hf", "Hf", "Hf", "Hf", "Hf", "Hf", "Hf", "Hf", "Hf", "Hf", "Hf", "Hf", "Hf", "Hf"], "positions_angstrom": [[-11.459, 1.636, 5.5], [-8.185, -1.638, 5.5], [-8.185, 1.636, 5.5], [-8.185, 4.911, 5.5], [-4.911, -1.638, 5.5], [-4.911, 1.636, 5.5], [-4.911, 4.911, 5.5], [-1.637, 1.636, 5.5], [-11.459, -1.638, 5.5], [-8.185, -4.912, 5.5], [-13.096, 0.0, 5.581], [-9.822, -3.274, 5.581], [-9.822, 0.0, 5.581], [-9.822, 3.274, 5.581], [-6.548, -3.274, 5.581], [-6.548, 0.0, 5.581], [-6.548, 3.274, 5.581], [-3.274, 0.0, 5.581], [-13.096, -3.274, 5.581], [-9.822, -6.548, 5.581], [-13.096, 0.0, 7.819], [-9.822, -3.274, 7.819], [-9.822, 0.0, 7.819], [-9.822, 3.274, 7.819], [-6.548, -3.274, 7.819], [-6.548, 0.0, 7.819], [-6.548, 3.274, 7.819], [-3.274, 0.0, 7.819], [-3.274, 3.274, 7.819], [0.0, 0.0, 7.819], [-11.459, 1.637, 7.819], [-8.185, -1.637, 7.819], [-8.185, 1.637, 7.819], [-8.185, 4.911, 7.819], [-4.911, -1.637, 7.819], [-4.911, 1.637, 7.819], [-4.911, 4.911, 7.819], [-1.637, 1.637, 7.819], [-11.459, -1.637, 7.819], [-8.185, -4.911, 7.819], [-11.454, 1.643, 10.115], [-8.175, -1.631, 10.149], [-8.163, 1.636, 10.144], [-8.162, 4.933, 10.166], [-4.921, -1.625, 10.162], [-4.934, 1.612, 10.164], [-4.932, 4.912, 10.147], [-1.628, 1.622, 10.163], [-11.464, -1.643, 10.107], [-8.195, -4.92, 10.156], [-13.1, 0.004, 10.096], [-9.824, -3.278, 10.104], [-9.817, 0.007, 10.095], [-9.811, 3.288, 10.107], [-6.544, -3.27, 10.106], [-6.544, -0.0, 10.03], [-6.547, 3.277, 10.102], [-3.272, 0.001, 10.122], [-3.282, 3.264, 10.106], [-0.0, 0.005, 10.039], [-13.088, -0.018, 12.463], [-9.829, -3.241, 12.514], [-9.814, 0.026, 12.466], [-9.783, 3.302, 12.512], [-6.542, -3.301, 12.534], [-6.481, 0.015, 13.197], [-6.542, 3.277, 12.782], [-3.268, 0.006, 12.72], [-3.302, 3.25, 12.488], [-0.024, 0.0, 13.15], [-11.443, 1.62, 12.296], [-8.237, -1.656, 12.323], [-8.222, 1.642, 12.33], [-8.166, 4.942, 12.377], [-4.921, -1.706, 12.362], [-4.915, 1.617, 12.37], [-14.685, -1.63, 12.333], [-11.442, -4.845, 12.364], [-11.476, -1.61, 12.275], [-8.136, -4.89, 12.346], [-23.872, -1.203, 15.038], [-21.025, -0.291, 14.908], [-18.176, 0.228, 14.946], [-25.254, -5.321, 15.15], [-22.525, -3.733, 14.798], [-19.33, -2.97, 14.766], [-16.098, -1.777, 14.925], [-22.748, -6.869, 14.733], [-19.748, -6.152, 14.744], [-16.684, -4.763, 14.915], [-19.92, 3.041, 14.73], [-26.663, -2.77, 14.742], [-25.075, -3.032, 17.348], [-22.16, -1.915, 17.364], [-19.295, -0.937, 17.425], [-16.338, 0.001, 17.511], [-23.09, -5.377, 17.427], [-20.19, -4.283, 17.382], [-17.142, -3.1, 17.413], [-14.045, -1.985, 17.326], [-20.865, -7.571, 17.316], [-24.396, 0.309, 17.422], [-21.346, 1.417, 17.318], [-18.245, 2.363, 17.258], [-24.103, -1.692, 19.919], [-21.102, -0.6, 19.919], [-18.1, 0.491, 19.919], [-24.921, -4.966, 19.919], [-21.92, -3.874, 19.919], [-18.919, -2.783, 19.919], [-15.918, -1.692, 19.919], [-22.738, -7.148, 19.919], [-19.737, -6.057, 19.919], [-16.736, -4.966, 19.919], [-20.283, 2.674, 19.919], [-27.104, -2.783, 19.919], [-25.376, -3.147, 22.433], [-22.375, -2.055, 22.433], [-19.373, -0.964, 22.433], [-16.372, 0.127, 22.433], [-23.193, -5.33, 22.433], [-20.192, -4.238, 22.433], [-17.191, -3.147, 22.433], [-14.19, -2.055, 22.433], [-21.01, -7.512, 22.433], [-24.557, 0.127, 22.433], [-21.556, 1.219, 22.433], [-18.555, 2.31, 22.433]]}, "structure_relaxed_by_DFT": {"cell_angstrom": [[-6.548, 6.548, 0.0], [-9.822, -6.548, 0.0], [0.0, 0.0, 27.933]], "elements": ["C", "C", "C", "C", "C", "C", "C", "C", "C", "C", "Hf", "Hf", "Hf", "Hf", "Hf", "Hf", "Hf", "Hf", "Hf", "Hf", "C", "C", "C", "C", "C", "C", "C", "C", "C", "C", "Hf", "Hf", "Hf", "Hf", "Hf", "Hf", "Hf", "Hf", "Hf", "Hf", "C", "C", "C", "C", "C", "C", "C", "C", "C", "C", "Hf", "Hf", "Hf", "Hf", "Hf", "Hf", "Hf", "Hf", "Hf", "Hf", "C", "C", "C", "C", "C", "C", "C", "C", "C", "C", "Hf", "Hf", "Hf", "Hf", "Hf", "Hf", "Hf", "Hf", "Hf", "Hf", "Hf", "Hf", "Hf", "Hf", "Hf", "Hf", "Hf", "Hf", "Hf", "Hf", "Hf", "Hf", "Hf", "Hf", "Hf", "Hf", "Hf", "Hf", "Hf", "Hf", "Hf", "Hf", "Hf", "Hf", "Hf", "Hf", "Hf", "Hf", "Hf", "Hf", "Hf", "Hf", "Hf", "Hf", "Hf", "Hf", "Hf", "Hf", "Hf", "Hf", "Hf", "Hf", "Hf", "Hf", "Hf", "Hf", "Hf", "Hf"], "positions_angstrom": [[-11.459, 1.636, 5.5], [-8.185, -1.638, 5.5], [-8.185, 1.636, 5.5], [-8.185, 4.911, 5.5], [-4.911, -1.638, 5.5], [-4.911, 1.636, 5.5], [-4.911, 4.911, 5.5], [-1.637, 1.636, 5.5], [-11.459, -1.638, 5.5], [-8.185, -4.912, 5.5], [-13.096, 0.0, 5.581], [-9.822, -3.274, 5.581], [-9.822, 0.0, 5.581], [-9.822, 3.274, 5.581], [-6.548, -3.274, 5.581], [-6.548, 0.0, 5.581], [-6.548, 3.274, 5.581], [-3.274, 0.0, 5.581], [-13.096, -3.274, 5.581], [-9.822, -6.548, 5.581], [-13.096, 0.0, 7.819], [-9.822, -3.274, 7.819], [-9.822, 0.0, 7.819], [-9.822, 3.274, 7.819], [-6.548, -3.274, 7.819], [-6.548, 0.0, 7.819], [-6.548, 3.274, 7.819], [-3.274, 0.0, 7.819], [-3.274, 3.274, 7.819], [0.0, 0.0, 7.819], [-11.459, 1.637, 7.819], [-8.185, -1.637, 7.819], [-8.185, 1.637, 7.819], [-8.185, 4.911, 7.819], [-4.911, -1.637, 7.819], [-4.911, 1.637, 7.819], [-4.911, 4.911, 7.819], [-1.637, 1.637, 7.819], [-11.459, -1.637, 7.819], [-8.185, -4.911, 7.819], [-11.452, 1.65, 10.118], [-8.182, -1.633, 10.133], [-8.17, 1.639, 10.132], [-8.169, 4.93, 10.154], [-4.922, -1.628, 10.149], [-4.928, 1.626, 10.152], [-4.928, 4.922, 10.146], [-1.628, 1.624, 10.158], [-11.467, -1.641, 10.106], [-8.19, -4.912, 10.16], [-13.104, 0.005, 10.104], [-9.834, -3.287, 10.101], [-9.824, 0.008, 10.091], [-9.817, 3.284, 10.101], [-6.538, -3.273, 10.1], [-6.548, -0.001, 10.046], [-6.549, 3.285, 10.108], [-3.273, 0.0, 10.125], [-3.28, 3.271, 10.104], [0.001, 0.004, 10.037], [-13.089, -0.016, 12.483], [-9.834, -3.247, 12.502], [-9.819, 0.024, 12.45], [-9.794, 3.296, 12.511], [-6.542, -3.29, 12.564], [-6.484, -0.007, 13.008], [-6.548, 3.279, 12.693], [-3.272, 0.01, 12.636], [-3.288, 3.26, 12.491], [-0.032, -0.032, 13.19], [-11.432, 1.627, 12.323], [-8.237, -1.646, 12.308], [-8.207, 1.648, 12.334], [-8.207, 4.922, 12.392], [-4.921, -1.695, 12.369], [-4.915, 1.646, 12.369], [-14.695, -1.624, 12.365], [-11.464, -4.869, 12.384], [-11.478, -1.622, 12.292], [-8.142, -4.875, 12.386], [-23.742, -1.262, 14.966], [-20.92, -0.241, 14.864], [-18.105, 0.192, 14.971], [-25.184, -5.445, 15.187], [-22.486, -3.846, 14.889], [-19.316, -3.01, 14.81], [-16.136, -1.879, 14.918], [-22.662, -6.941, 14.772], [-19.647, -6.208, 14.743], [-16.68, -4.828, 14.924], [-19.89, 3.002, 14.746], [-26.566, -2.814, 14.737], [-24.954, -3.065, 17.269], [-22.084, -1.922, 17.282], [-19.262, -0.945, 17.41], [-16.337, -0.061, 17.5], [-23.091, -5.491, 17.428], [-20.199, -4.394, 17.331], [-17.149, -3.186, 17.384], [-14.012, -2.032, 17.291], [-20.802, -7.613, 17.282], [-24.375, 0.211, 17.396], [-21.306, 1.391, 17.262], [-18.197, 2.341, 17.236], [-24.128, -1.709, 19.887], [-21.127, -0.618, 19.887], [-18.126, 0.474, 19.887], [-24.947, -4.983, 19.887], [-21.946, -3.892, 19.887], [-18.944, -2.8, 19.887], [-15.943, -1.709, 19.887], [-22.764, -7.166, 19.887], [-19.763, -6.074, 19.887], [-16.762, -4.983, 19.887], [-20.308, 2.657, 19.887], [-27.129, -2.8, 19.887], [-25.401, -3.164, 22.4], [-22.4, -2.073, 22.4], [-19.399, -0.981, 22.4], [-16.398, 0.11, 22.4], [-23.219, -5.347, 22.4], [-20.217, -4.255, 22.4], [-17.216, -3.164, 22.4], [-14.215, -2.073, 22.4], [-21.036, -7.529, 22.4], [-24.583, 0.11, 22.4], [-21.582, 1.202, 22.4], [-18.58, 2.293, 22.4]]}, "notes_on_the_results": {"warnings": ["The ceramic's top, from which the height is taken, is at its highest C, and 0.74 Å above the bare face's. Of the atoms in its outer 1 Å, 5 of 10 C have risen by 0.12 to 0.74 Å. The rest have kept their heights within 0.1 Å."]}, "run_times": ["search of a film's placings with PET-MAD (128 atoms): 83 s on 16 vCPUs (AMD EPYC).", "r²SCAN+rVV10 relaxation of a slab, 5 runs (48 to 128 atoms): 49 to 1,024 s each on 16 vCPUs (AMD EPYC, Intel Xeon)."]}